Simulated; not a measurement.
{"material": "amorphous SiO₂/largely crystalline HfO₂ with an oxide layer of Ga, at 10.9×10¹⁴ cations/cm²", "family": "thinner and thicker dipole layers between amorphous silica and largely crystalline hafnia", "design": {"dopant": "Ga", "codopant": null, "share": 50, "cations": 12}, "added_cations_1e14_per_cm2": {"Ga": 10.88}, "method": "Learned potentials made this structure. NEP89 quenched the two films, and PET-MAD relaxed them, and then, with every mass set to 25 u, melted the middle of the stack at 5000 K, held it at 3200 K for 4.5 ps, cooled it to 1400 K in 9 ps and then to 100 K, and relaxed it. r²SCAN at 500 eV (PAW, Γ point, dipole correction) then relaxed it for up to 12 steps, towards 0.12 eV/Å. Atoms tagged 0 stayed where the potentials put them, and those tagged 2 moved as one body. The undoped stacks' and crystalline oxides' values were calculated beforehand in the DFT code, with the same PAW files. A threshold shift is the vacuum step of a blank, which is the same stack with a layer of HfO₂, less this stack's. The blank's layer has as many cations as this one. What HSE06 adds to the blank is taken from a blank with eight. No cell was tested for whether bonds still join the silica to the hafnia.", "check_against_measurements": "At this dose the method failed its check. With La, Al and Y, mean shifts from the blank were 0.37 V off, where predicting no shift gives 0.29, though the three came out in the measured order. From the stack with no layer, which wasn't the check's zero, they were 0.20 V off. The measured values were interpolated or scaled from other doses, and the other elements and quantities are unchecked at this one. No measured shift was compared for Ga.", "limits": "There is no silicon channel, gate metal or fixed charge, and the layer was put at the interface by hand. The potentials have no explicit long-range electrostatics. PET-MAD's energies favour large dipoles more than r²SCAN's do, so it probably exaggerates differences between layers. The slab's free faces can set its gap. The melt's height is fixed by an assumed volume for each oxide, which the added thickness mostly repeats.", "note": "This is one small glass. Its step scatters from glass to glass by 0.6 to 1.2 V, depending on the layer, so only the mean of many is a prediction. A state's shares are as the DFT code divides it among the atoms, and another division would give other shares.", "zero_of_the_shifts": "The blank only adds HfO₂ to HfO₂, which should shift nothing, yet its vacuum step lies 0.41 ± 0.05 V from that of the stack with no layer, for an unknown cause. So the zero of these shifts is unsure by about that much, and those from the blank were mostly more negative than the measured ones.", "threshold_shift_of_all_cells_V": {"mean": 0.132, "standard_error": 0.076, "cells": 128, "mean_from_the_stack_with_no_layer": 0.542}, "r2SCAN": {"vacuum_step_hafnia_less_silica_eV": -1.179, "slab_gap_eV": 3.695, "highest_filled_state_shares": {"O": 0.96, "Si": 0.0, "Hf": 0.04, "Ga": 0.0}, "lowest_empty_state_shares": {"O": 0.56, "Si": 0.02, "Hf": 0.13, "Ga": 0.29}, "threshold_shift_V": 1.086, "largest_force_left_eV_per_angstrom": 0.076, "dopants": {"Ga": {"effective_coordination_number": 4.02, "oxygen_bond_angstrom": 1.854, "share_of_its_oxygens_on_Si": 0.42, "share_of_its_oxygens_on_Hf": 0.61}}, "Si_O_Si_bridges": 40, "oxygens_on_one_Si": 16, "O_O_bonds": 0}, "HSE06_on_that_structure": {"vacuum_step_hafnia_less_silica_eV": -1.287, "slab_gap_eV": 4.797}, "structure_from_the_learned_potentials": {"cell_angstrom": [10.5, 10.5, 29.0], "elements": "O O O O Si O O Si O O O Si O O Si O O Si O O O O O O O O O O Si O Si O Si O O Si O Si O O O O Si O Si O O Si O O Si Si Si O O Si O O O O O Si Si O Si Si O Si Si Si O O O O O O O O O O O Hf Hf O Hf Hf O O O O O O O O O O O O O Hf O Hf O Hf O O O Hf O O O O Hf O O O O O Hf O Hf O Hf Hf Hf Hf Hf Hf Hf Hf O O O Hf Hf O O Hf O O O Hf O Hf Ga O Ga O Ga Ga O O Ga Ga O Ga O O O O O O O Ga Ga O O O O O Ga O Ga Ga", "tags": "101111010100111100110011010010011000100010010101010101110000000101001001112111112221212111222121222222121211122211112212112111112122122222221112111111111111111111111111111111", "positions_angstrom": [[0.895, 2.033, 9.513], [8.316, 8.392, 5.183], [4.886, 1.25, 13.121], [10.345, 10.25, 12.729], [0.072, 1.259, 13.189], [5.183, 3.577, 11.816], [6.318, 6.711, 5.005], [5.881, 2.443, 12.74], [1.421, 1.264, 5.258], [6.486, 1.077, 9.685], [6.534, 1.057, 5.684], [5.37, 5.598, 5.696], [4.165, 10.374, 10.165], [4.465, 5.067, 9.213], [1.035, 7.036, 15.158], [10.465, 2.372, 11.995], [9.181, 1.003, 5.325], [1.27, 0.757, 8.556], [7.115, 9.91, 11.581], [8.991, 1.095, 10.305], [0.269, 9.429, 5.459], [5.67, 9.144, 5.491], [4.466, 5.022, 14.639], [3.354, 7.22, 9.288], [2.613, 5.385, 7.3], [7.716, 7.36, 11.671], [7.86, 4.992, 7.861], [8.038, 2.604, 7.041], [6.527, 8.442, 11.916], [3.978, 0.631, 5.459], [2.709, 4.539, 5.915], [9.102, 6.227, 9.692], [3.721, 7.449, 10.904], [3.137, 3.019, 6.212], [5.168, 0.045, 7.757], [8.206, 8.943, 8.084], [1.57, 10.129, 9.671], [0.126, 0.5, 5.842], [1.202, 4.577, 5.323], [2.591, 0.856, 7.629], [9.526, 1.648, 14.45], [9.595, 8.329, 7.505], [6.825, 8.054, 5.766], [5.238, 8.019, 11.002], [2.78, 1.459, 6.128], [4.273, 2.251, 9.1], [8.992, 4.563, 5.521], [8.925, 7.529, 10.601], [10.44, 6.802, 5.531], [7.256, 1.922, 12.041], [10.389, 5.257, 6.004], [2.724, 10.209, 10.842], [3.793, 6.082, 8.14], [10.344, 7.75, 11.278], [9.436, 3.688, 9.741], [7.504, 0.805, 10.897], [3.939, 5.173, 5.028], [8.042, 10.459, 7.518], [7.034, 8.044, 7.395], [0.086, 0.824, 7.454], [4.993, 6.322, 7.097], [9.786, 8.22, 5.89], [7.77, 4.099, 6.511], [8.373, 8.769, 9.654], [9.235, 4.966, 8.73], [4.991, 0.818, 9.15], [6.305, 4.276, 5.853], [5.329, 0.082, 6.134], [10.058, 2.33, 10.391], [7.97, 1.132, 6.406], [10.423, 5.112, 7.638], [2.628, 8.652, 11.411], [4.515, 1.37, 18.078], [9.06, 1.738, 16.944], [5.707, 7.045, 23.941], [0.283, 8.367, 19.1], [4.471, 3.429, 20.287], [6.083, 5.582, 19.084], [1.531, 7.937, 16.515], [6.136, 8.418, 13.462], [8.469, 1.794, 22.179], [1.749, 8.79, 23.568], [4.336, 0.042, 22.468], [7.213, 0.89, 18.753], [9.583, 3.544, 22.468], [8.0, 5.175, 19.719], [5.748, 5.288, 21.985], [6.216, 8.904, 16.502], [3.493, 6.372, 12.098], [8.984, 6.861, 20.373], [8.149, 7.04, 23.994], [2.897, 0.041, 23.992], [3.22, 5.292, 22.18], [0.545, 2.069, 18.539], [0.456, 7.043, 23.94], [9.847, 3.714, 20.226], [5.707, 3.541, 23.943], [0.499, 8.79, 21.982], [2.897, 3.541, 23.995], [1.749, 5.291, 23.567], [8.148, 0.041, 23.992], [7.001, 8.79, 23.569], [4.161, 7.025, 20.338], [1.75, 1.789, 23.568], [6.808, 6.15, 15.93], [0.498, 5.292, 21.981], [1.894, 0.404, 16.949], [5.74, 1.9, 19.837], [7.349, 3.153, 19.935], [3.22, 1.793, 22.179], [8.471, 8.791, 22.178], [8.469, 5.292, 22.178], [5.945, 7.017, 17.486], [4.758, 0.21, 20.404], [3.996, 7.812, 15.187], [3.453, 2.42, 15.348], [8.148, 3.543, 23.995], [5.747, 1.783, 21.986], [3.241, 4.292, 16.181], [0.497, 1.782, 21.984], [4.006, 5.192, 19.381], [9.524, 10.43, 20.209], [7.0, 1.79, 23.57], [8.613, 8.56, 19.267], [4.667, 8.852, 19.762], [0.708, 4.22, 18.627], [2.537, 1.373, 18.572], [8.854, 5.642, 16.5], [4.334, 3.543, 22.472], [8.924, 2.105, 18.999], [2.897, 7.041, 23.993], [5.748, 8.789, 21.985], [8.052, 6.74, 18.059], [9.586, 0.042, 22.466], [7.0, 5.291, 23.57], [3.22, 8.791, 22.178], [0.457, 3.543, 23.937], [4.335, 7.043, 22.469], [5.707, 0.042, 23.941], [0.456, 0.042, 23.94], [5.292, 3.587, 16.672], [0.458, 1.739, 16.176], [6.486, 8.482, 19.11], [9.586, 7.042, 22.466], [0.754, 9.657, 20.273], [1.354, 1.397, 14.257], [6.167, 4.51, 15.277], [4.132, 5.832, 17.437], [3.017, 9.127, 16.368], [5.342, 9.077, 14.88], [2.447, 0.613, 12.124], [6.655, 1.035, 15.874], [4.66, 3.627, 10.138], [4.96, 1.775, 16.274], [2.284, 10.449, 19.891], [1.259, 7.153, 18.228], [9.988, 6.64, 15.182], [1.983, 5.8, 19.273], [0.156, 5.843, 17.561], [8.924, 4.175, 18.103], [6.493, 3.064, 14.118], [3.839, 8.674, 17.984], [1.461, 7.987, 13.924], [0.756, 8.714, 12.432], [7.288, 10.318, 17.153], [8.142, 4.06, 15.548], [8.786, 9.395, 17.524], [3.994, 10.381, 15.266], [2.748, 3.569, 18.331], [2.097, 5.772, 15.045], [7.97, 2.263, 15.266], [1.086, 3.562, 16.444], [3.209, 1.117, 13.844], [3.578, 6.482, 13.93]]}, "structure_after_r2SCAN": {"cell_angstrom": [10.5, 10.5, 29.0], "elements": "O O O O Si O O Si O O O Si O O Si O O Si O O O O O O O O O O Si O Si O Si O O Si O Si O O O O Si O Si O O Si O O Si Si Si O O Si O O O O O Si Si O Si Si O Si Si Si O O O O O O O O O O O Hf Hf O Hf Hf O O O O O O O O O O O O O Hf O Hf O Hf O O O Hf O O O O Hf O O O O O Hf O Hf O Hf Hf Hf Hf Hf Hf Hf Hf O O O Hf Hf O O Hf O O O Hf O Hf Ga O Ga O Ga Ga O O Ga Ga O Ga O O O O O O O Ga Ga O O O O O Ga O Ga Ga", "tags": "101111010100111100110011010010011000100010010101010101110000000101001001112111112221212111222121222222121211122211112212112111112122122222221112111111111111111111111111111111", "positions_angstrom": [[0.917, 2.037, 9.512], [8.316, 8.392, 5.183], [4.756, 1.403, 12.846], [10.126, 10.371, 12.721], [-0.041, 1.374, 13.148], [5.433, 3.682, 11.62], [6.318, 6.711, 5.005], [5.895, 2.499, 12.613], [1.421, 1.264, 5.258], [6.531, 1.039, 9.709], [6.534, 1.057, 5.684], [5.37, 5.598, 5.696], [4.094, 10.681, 10.142], [4.43, 5.202, 9.322], [1.026, 7.254, 14.924], [10.432, 2.471, 11.945], [9.181, 1.003, 5.325], [1.27, 0.757, 8.556], [7.148, 9.878, 11.611], [9.023, 1.071, 10.296], [0.269, 9.429, 5.459], [5.67, 9.144, 5.491], [4.378, 5.122, 14.372], [3.302, 7.303, 9.13], [2.613, 5.385, 7.3], [7.689, 7.329, 11.634], [7.86, 4.992, 7.861], [8.038, 2.604, 7.041], [6.475, 8.411, 11.725], [3.978, 0.631, 5.459], [2.709, 4.539, 5.915], [9.157, 6.218, 9.715], [3.782, 7.498, 10.71], [3.137, 3.019, 6.212], [5.168, 0.045, 7.757], [8.206, 8.943, 8.084], [1.532, 10.097, 9.632], [0.126, 0.5, 5.842], [1.202, 4.577, 5.323], [2.591, 0.856, 7.629], [9.43, 1.804, 14.382], [9.595, 8.329, 7.505], [6.825, 8.054, 5.766], [5.315, 8.074, 10.627], [2.78, 1.459, 6.128], [4.55, 2.408, 8.81], [8.992, 4.563, 5.521], [8.934, 7.533, 10.601], [10.44, 6.802, 5.531], [7.301, 1.868, 12.077], [10.389, 5.257, 6.004], [2.709, 10.226, 10.774], [3.793, 6.082, 8.14], [10.33, 7.864, 11.284], [9.404, 3.662, 9.692], [7.55, 0.769, 10.919], [3.939, 5.173, 5.028], [8.042, 10.459, 7.518], [7.034, 8.044, 7.395], [0.086, 0.824, 7.454], [4.993, 6.322, 7.097], [9.786, 8.22, 5.89], [7.77, 4.099, 6.511], [8.354, 8.759, 9.652], [9.235, 4.966, 8.73], [5.058, 0.91, 9.088], [6.305, 4.276, 5.853], [5.329, 0.082, 6.134], [10.055, 2.337, 10.354], [7.97, 1.132, 6.406], [10.423, 5.112, 7.638], [2.762, 8.686, 11.273], [4.455, 1.583, 17.799], [8.925, 2.008, 16.841], [5.523, 7.214, 23.597], [0.159, 8.496, 18.782], [4.321, 3.581, 19.952], [5.928, 5.83, 18.655], [1.503, 8.15, 16.285], [5.749, 8.332, 13.151], [8.286, 1.962, 21.835], [1.566, 8.959, 23.223], [4.152, 0.211, 22.124], [7.113, 0.946, 18.588], [9.4, 3.712, 22.124], [7.822, 5.358, 19.303], [5.564, 5.457, 21.641], [6.214, 9.131, 16.152], [3.61, 6.444, 11.926], [8.826, 7.005, 20.017], [7.965, 7.208, 23.65], [2.713, 0.21, 23.648], [3.037, 5.461, 21.836], [0.491, 2.21, 18.275], [0.272, 7.212, 23.595], [9.704, 3.804, 19.888], [5.523, 3.71, 23.599], [0.315, 8.958, 21.638], [2.714, 3.71, 23.651], [1.565, 5.46, 23.223], [7.964, 0.21, 23.648], [6.818, 8.959, 23.225], [4.004, 7.199, 20.011], [1.566, 1.958, 23.224], [6.674, 6.387, 15.587], [0.314, 5.461, 21.637], [1.898, 0.555, 16.772], [5.639, 2.075, 19.525], [7.243, 3.323, 19.524], [3.036, 1.962, 21.835], [8.288, 8.96, 21.834], [8.285, 5.461, 21.833], [5.658, 7.273, 17.039], [4.566, 0.397, 20.056], [4.098, 7.842, 15.179], [3.43, 2.556, 15.116], [7.964, 3.712, 23.651], [5.564, 1.952, 21.642], [3.099, 4.461, 15.902], [0.313, 1.951, 21.639], [3.868, 5.366, 19.061], [9.43, 10.675, 19.886], [6.816, 1.958, 23.226], [8.491, 8.654, 18.822], [4.643, 9.012, 19.5], [0.538, 4.409, 18.285], [2.5, 1.568, 18.386], [8.79, 5.96, 16.134], [4.151, 3.711, 22.128], [8.881, 2.091, 18.899], [2.714, 7.21, 23.649], [5.564, 8.958, 21.641], [7.96, 7.045, 17.646], [9.402, 0.211, 22.122], [6.816, 5.46, 23.226], [3.036, 8.96, 21.834], [0.273, 3.712, 23.593], [4.152, 7.212, 22.125], [5.524, 0.211, 23.597], [0.272, 0.21, 23.595], [5.227, 3.87, 16.474], [0.346, 1.851, 16.061], [6.4, 8.661, 18.765], [9.402, 7.211, 22.122], [0.616, 9.796, 19.936], [1.262, 1.48, 14.168], [6.087, 4.724, 15.012], [3.869, 6.02, 17.138], [2.928, 9.367, 16.172], [5.244, 9.205, 14.598], [2.265, 0.505, 12.099], [6.585, 1.272, 15.708], [4.859, 3.68, 9.981], [4.956, 2.091, 16.07], [2.135, 10.614, 19.636], [1.201, 7.296, 17.945], [9.952, 6.976, 14.823], [1.805, 5.927, 19.034], [0.193, 6.033, 17.087], [8.888, 4.607, 17.77], [6.383, 3.154, 14.013], [3.869, 8.84, 17.689], [1.583, 8.246, 13.757], [0.689, 8.959, 12.369], [7.217, 10.516, 16.907], [8.089, 4.331, 15.251], [8.793, 9.692, 17.188], [3.84, 10.413, 14.907], [2.629, 3.757, 18.009], [2.043, 5.967, 14.783], [7.91, 2.516, 15.162], [0.957, 3.681, 16.147], [3.122, 1.217, 13.694], [3.63, 6.675, 13.741]]}, "run_times": ["melt and quench of 2 cells with the learned potential PET-MAD, 64 runs (174 atoms): 2,351 to 6,699 s each on 4 vCPUs (AMD EPYC, Intel Xeon).", "r²SCAN relaxation, 128 runs (174 atoms): 99 to 1,350 s each on 16 vCPUs (AMD EPYC, Intel Xeon).", "HSE06 single point, 4 runs (174 atoms): 418 to 975 s each on 16 vCPUs (AMD EPYC, Intel Xeon)."]}